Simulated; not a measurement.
{"formula": "VSe2", "space_group": "P-3m1", "property": "surface energy and work function", "of": {"face": "(0 0 0 1)", "termination": "Se, with V at 1.53 Å beneath it as cut"}, "method": {"name": "r²SCAN+rVV10 on a slab", "program": "dft", "known_error": "In our r²SCAN tests on four faces of Fe and Ni, work functions were 0.25 to 1.0 eV too low, and Fe's mean surface energy matched measurement; other magnets' are untested."}, "notes": ["The slab was started in the crystal's magnetic order, and no other was tried at the face.", "The surface stress is rough: in our test on one face of a metal, it went from 0.8 to 1.9 N/m with the mesh and the thickness.", "Layers, chains or molecules can stay where the learned potential left them, with forces under the limit, so the outer atoms' moves are unsure.", "The moments are sizes, for each element's outermost atoms, however deep those lie. Each is within a sphere whose radius is about 0.4 of its atom's shortest bond, so a change in that bond at the face changes the value by that alone.", "The cut breaks no bond between nearest neighbours.", "The slab is bare and stoichiometric. A learned potential (PET-OMat) chose its cut and starting positions, from which r²SCAN+rVV10 relaxed it. A reconstruction may have been missed, and no other thickness was tried.", "The remaining notes are on the crystal's structure and ground state.", "Without a U, r²SCAN+rVV10 can turn an insulating sulfide or selenide with moments into a metal, as r²SCAN did GaV₄S₈ in our tests, though most such metals had no gap in HSE06 either.", "r²SCAN+rVV10 can give a metal moments that are too large, or that the real one lacks, and can choose the wrong order."], "caution": "The crystal's structure or ground state is in some doubt; see the notes after the results.", "structure": {"cell": {"a": 3.407, "c": 6.127}, "sites": [["V", "1a", 0, 0, 0], ["Se", "2d", "1/3", "2/3", 0.2498]], "relaxed_in": "r²SCAN+rVV10", "starting_structure": "a calculated one from the Materials Project", "slab": {"atoms": 9, "thickness_A": 18.4, "surface_cell": {"a": 3.41, "b": 3.41, "gamma": 120.0}}}, "values": {"surface_energy_J_per_m2": 0.19, "cleavage_energy_meV_per_A2": 24.1, "work_function_eV": 5.4, "tensile_surface_stress_averaged_over_directions_N_per_m": 0.2, "outer_atoms_move_out_from_slab_middle_A": {"Se": 0.01}, "moment_within_spheres_of_topmost_atoms_μB": {"V": 1.24}, "their_moment_within_spheres_in_the_crystal_μB": {"V": 1.23}}, "measured": ["Measured on VSe2 (P-3m1): work function 5 eV (film, 1 layer, 300 K, synchrotron photoemission)."], "ground_state": {"method": "r²SCAN+rVV10", "program": "dft", "energy_above_hull_meV_per_atom": 11, "magnetic_order": "ferromagnetic", "kind_of_order_is_decided_in_this_method": false}, "notes_on_the_results": {"notes": ["The remaining notes are on the crystal's structure and ground state.", "Another structure of this formula, one built by analogy with a form of TaSe₂, in space group R3m, lies 5 meV per atom below the crystal.", "The magnetic order is undecided, since the lowest states are too close to rank with confidence."]}, "run_times": {"this_property": ["The learned potential PET-OMat, first guess at the structure, which DFT may not use (3 atoms): 9 s on 4 vCPUs (AMD EPYC).", "The learned potential PET-OMat, screening and relaxations of candidate slabs, 3 runs (at most 96 atoms): from 35 s to 48 s (both of those: 1 face) on 16 vCPUs, summing to 2.0 min.", "r²SCAN+rVV10 relaxation in a fixed cell, 3 runs (spin-polarised, cell with vacuum): from 43 s (9 atoms, 121 k-points, 3 steps) to 13 min (21 atoms, 44 k-points, 6 steps) on 16 vCPUs, summing to 23 min.", "r²SCAN+rVV10 single point, 5 runs (spin-polarised): from 20 s (9 atoms, 256 k-points, cell with vacuum) to 12 min (21 atoms, 80 k-points, cell with vacuum) on 16 vCPUs, summing to 21 min.", "r²SCAN+rVV10 single point (3 atoms, 2,816 k-points, spin-polarised): 27 s on 4 vCPUs (AMD EPYC).", "Together these used 12 vCPU-hours.", "These runs were for 3 cuts of its faces together."]}}